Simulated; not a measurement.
{"material": "amorphous SiO₂ on InSb", "family": "amorphous insulators on silicon, germanium and other cubic channels", "design": {"channel": "InSb", "host": "Si", "guest": null, "share": 0.1, "nitrogen": 0}, "what": "one periodic stack of amorphous SiO₂ and InSb(001), with two interfaces", "formula": "In48O146Sb40Si67", "method": "A stack is periodic, with two abrupt interfaces on InSb(001), and has no native oxide, interlayer, hydrogen or fixed charge. Both of the channel's faces end in In. The insulator has just enough extra anions to take the electrons of the faces' cut bonds. The insulator was melted and quenched between the faces by the learned potential PET-MAD, with every mass set to 25 u, under restraints that keep the channel whole, its back bonds free of anions, the anions apart and the film unpolarised. Then r²SCAN relaxed it for up to about eight steps at one k-point, with the channel's inner planes held, and lined up the two sides by the potentials at their atoms. The insulator's edges are medians over 6 cells of the glass alone, which PET-MAD quenched and r²SCAN relaxed. They are from PBE0 with 1/ε∞ of exact exchange, in one snapshot of PET-MAD's zero-point and 300 K vibrations. The channel's edges are HSE06's at r²SCAN's lattice, with the valence edge raised as spin–orbit coupling raises r²SCAN's. The code is our DFT code, but for the channel's lattice and spin–orbit shift and the glass's ε∞, which are VASP's.", "check_against_measurements": {"summary": "This method failed its check, against internal photoemission from one group on 12 channels and photoemission from seven groups on silicon. Between channels, a change in the insulator's conduction edge over the channel's valence edge was 0.68 eV off (root mean square), where 0.5 was allowed and predicting no change gives 0.70. A change of insulator was 0.69 eV off for electrons, against 0.64, and 0.87 for holes, against 0.92. Without silica, both were about twice as far off as predicting no change. Against internal photoemission, the conduction edges of insulators other than silica lay 0.5 eV too low on silicon, on average, and 0.5 eV too high on germanium. Barriers for holes were 0.7 eV too high on average, and Al₂O₃'s and HfO₂'s on silicon 0.9 to 2.3 eV too high. Nine of the alloy channels weren't compared, SiGe among them. The channel's gap, which the barrier for electrons subtracts, is unchecked, as are the density, the permittivity and the bonds.", "properties": {}}, "caveats": ["The potential feels no long-range field, and it sets where the ions near the interface end up, and so the interface's dipole. Melting eight pairs again in r²SCAN moved their mean barriers by up to 0.7 eV, and the standard errors leave that out.", "A stack has a gap if r²SCAN gives it over 0.3 eV at its one k-point. The others are averaged in, and the mean is unsound if they are the majority.", "By our own rule, a cell is partly crystallised if its cations' strongest Bragg peak is over half a perfect crystal's. Glassy ones have 0.15 to 0.4 of it, and some lie between.", "The hybrid's gaps of these glasses can miss those of real films by about 2 eV either way. Silica's is 9.9 eV against a measured 8.9 (Afanas'ev and Stesmans, 2000)."], "caution": "Some of these results are doubtful; see the notes after them.", "this_stack": {"electron_barrier_ev": 4.694, "hole_barrier_ev": 5.119, "r2scan_gap_at_one_k_point_ev": 0.578}, "mean_of_all_stacks": {"electron_barrier_ev": 4.826, "hole_barrier_ev": 4.987, "percent_with_a_gap": 70.0}, "partly_crystallised": false, "strongest_bragg_peak_of_the_cations": 0.129, "mean_atom_of_the_channel_faces": {"bonds_to_insulator_anions": 2.312, "bonds_to_insulator_cations": 0.0, "bonds_along_the_face": 0.0, "share_with_under_four_bonds": 0.062}, "largest_force_left_ev_angstrom": 0.031, "quench_ps": 13.8, "structure_from_learned_potential": {"lattice_angstrom": [[13.113, 0.0, 0.0], [0.0, 13.113, 0.0], [0.0, 0.0, 34.724]], "sites_fractional": [["In", 0.9942, 0.9533, 0.4574], ["In", 0.2571, 0.267, 0.4718], ["In", 0.0561, 0.5262, 0.4756], ["In", 0.2655, 0.7433, 0.4675], ["In", 0.4681, 0.009, 0.468], ["In", 0.7935, 0.2738, 0.4982], ["In", 0.5526, 0.5214, 0.4707], ["In", 0.7249, 0.7317, 0.4533], ["Sb", 0.1259, 0.3791, 0.4226], ["Sb", 0.3805, 0.154, 0.4187], ["Sb", 0.1454, 0.8593, 0.4143], ["Sb", 0.3893, 0.6086, 0.4252], ["Sb", 0.6614, 0.3702, 0.4302], ["Sb", 0.8767, 0.126, 0.4347], ["Sb", 0.6081, 0.8878, 0.4207], ["Sb", 0.8925, 0.6179, 0.4266], ["In", 0.9953, 0.2473, 0.3794], ["In", 0.2616, 0.0137, 0.3766], ["In", 0.9979, 0.745, 0.3756], ["In", 0.2527, 0.5011, 0.3768], ["In", 0.5216, 0.2667, 0.3781], ["In", 0.7521, 0.0079, 0.3796], ["In", 0.4944, 0.7467, 0.3769], ["In", 0.7604, 0.5017, 0.3784], ["Sb", 0.125, 0.125, 0.3304], ["Sb", 0.375, 0.375, 0.3304], ["Sb", 0.125, 0.625, 0.3304], ["Sb", 0.375, 0.875, 0.3304], ["Sb", 0.625, 0.125, 0.3304], ["Sb", 0.875, 0.375, 0.3304], ["Sb", 0.625, 0.625, 0.3304], ["Sb", 0.875, 0.875, 0.3304], ["In", 0.0, 0.0, 0.2832], ["In", 0.25, 0.25, 0.2832], ["In", 0.0, 0.5, 0.2832], ["In", 0.25, 0.75, 0.2832], ["In", 0.5, 0.0, 0.2832], ["In", 0.75, 0.25, 0.2832], ["In", 0.5, 0.5, 0.2832], ["In", 0.75, 0.75, 0.2832], ["Sb", 0.125, 0.375, 0.236], ["Sb", 0.375, 0.125, 0.236], ["Sb", 0.125, 0.875, 0.236], ["Sb", 0.375, 0.625, 0.236], ["Sb", 0.625, 0.375, 0.236], ["Sb", 0.875, 0.125, 0.236], ["Sb", 0.625, 0.875, 0.236], ["Sb", 0.875, 0.625, 0.236], ["In", 0.0, 0.25, 0.1888], ["In", 0.25, 0.0, 0.1888], ["In", 0.0, 0.75, 0.1888], ["In", 0.25, 0.5, 0.1888], ["In", 0.5, 0.25, 0.1888], ["In", 0.75, 0.0, 0.1888], ["In", 0.5, 0.75, 0.1888], ["In", 0.75, 0.5, 0.1888], ["Sb", 0.125, 0.125, 0.1416], ["Sb", 0.375, 0.375, 0.1416], ["Sb", 0.125, 0.625, 0.1416], ["Sb", 0.375, 0.875, 0.1416], ["Sb", 0.625, 0.125, 0.1416], ["Sb", 0.875, 0.375, 0.1416], ["Sb", 0.625, 0.625, 0.1416], ["Sb", 0.875, 0.875, 0.1416], ["In", 0.9864, 0.0119, 0.0941], ["In", 0.2514, 0.2497, 0.0964], ["In", 0.9901, 0.5076, 0.0953], ["In", 0.2545, 0.748, 0.0968], ["In", 0.496, 0.0081, 0.0945], ["In", 0.7499, 0.2498, 0.0914], ["In", 0.4934, 0.5102, 0.0949], ["In", 0.7609, 0.7396, 0.0942], ["Sb", 0.1178, 0.3717, 0.054], ["Sb", 0.3864, 0.1512, 0.0458], ["Sb", 0.1234, 0.8786, 0.0575], ["Sb", 0.3883, 0.6487, 0.0479], ["Sb", 0.6105, 0.3816, 0.048], ["Sb", 0.864, 0.1218, 0.0411], ["Sb", 0.6347, 0.8895, 0.0496], ["Sb", 0.8533, 0.6005, 0.044], ["In", 0.0148, 0.2388, 0.003], ["In", 0.2398, 0.0238, 0.0173], ["In", 0.9951, 0.7389, 0.0185], ["In", 0.2332, 0.5216, 0.0193], ["In", 0.4534, 0.3212, 0.9949], ["In", 0.6917, 0.0236, 0.9895], ["In", 0.4908, 0.826, 0.9976], ["In", 0.7028, 0.4737, 0.9846], ["Si", 0.3448, 0.5758, 0.8615], ["Si", 0.97, 0.3372, 0.9146], ["O", 0.1981, 0.4249, 0.7119], ["Si", 0.9761, 0.2529, 0.5695], ["O", 0.992, 0.6591, 0.5368], ["O", 0.3385, 0.3039, 0.6936], ["Si", 0.7778, 0.5641, 0.693], ["O", 0.376, 0.6813, 0.6897], ["O", 0.7126, 0.8928, 0.5087], ["O", 0.7011, 0.4513, 0.5503], ["O", 0.5028, 0.2506, 0.9476], ["Si", 0.1548, 0.9979, 0.7352], ["O", 0.9645, 0.8523, 0.7978], ["O", 0.9431, 0.2221, 0.9007], ["O", 0.3033, 0.5095, 0.8985], ["Si", 0.8981, 0.0536, 0.6501], ["O", 0.5473, 0.3764, 0.5893], ["Si", 0.4313, 0.8136, 0.5442], ["O", 0.1308, 0.1041, 0.9024], ["O", 0.3222, 0.8299, 0.9139], ["Si", 0.2688, 0.0238, 0.8063], ["Si", 0.3731, 0.9173, 0.6237], ["Si", 0.4273, 0.7714, 0.9036], ["Si", 0.5999, 0.7394, 0.5865], ["Si", 0.5797, 0.1373, 0.865], ["O", 0.6395, 0.0649, 0.8342], ["Si", 0.4567, 0.2827, 0.6835], ["O", 0.9922, 0.7373, 0.7461], ["O", 0.6157, 0.6481, 0.9073], ["Si", 0.1075, 0.3449, 0.8476], ["Si", 0.9256, 0.3033, 0.798], ["Si", 0.9482, 0.011, 0.573], ["O", 0.2192, 0.7745, 0.6668], ["Si", 0.6289, 0.2131, 0.7374], ["Si", 0.1534, 0.6123, 0.8113], ["Si", 0.9028, 0.7994, 0.894], ["O", 0.393, 0.8437, 0.7399], ["O", 0.668, 0.3156, 0.7599], ["O", 0.3914, 0.8503, 0.5858], ["O", 0.6475, 0.7019, 0.7714], ["O", 0.0757, 0.4655, 0.5283], ["Si", 0.4264, 0.8844, 0.7823], ["O", 0.2421, 0.0499, 0.7617], ["O", 0.821, 0.849, 0.7404], ["Si", 0.8435, 0.5207, 0.9075], ["Si", 0.1146, 0.6762, 0.5414], ["Si", 0.6252, 0.2471, 0.9387], ["Si", 0.1062, 0.1103, 0.8565], ["O", 0.9491, 0.8153, 0.9373], ["Si", 0.8958, 0.1636, 0.8641], ["O", 0.9868, 0.0906, 0.8485], ["O", 0.2509, 0.3591, 0.5183], ["Si", 0.2317, 0.0199, 0.5011], ["O", 0.7063, 0.8477, 0.6773], ["O", 0.0599, 0.5001, 0.6342], ["O", 0.8185, 0.1455, 0.6439], ["Si", 0.0384, 0.6355, 0.8825], ["O", 0.3393, 0.1124, 0.8235], ["O", 0.6811, 0.158, 0.9639], ["O", 0.2039, 0.1351, 0.4954], ["O", 0.3315, 0.4239, 0.9741], ["Si", 0.4289, 0.79, 0.6997], ["O", 0.0278, 0.5189, 0.7112], ["O", 0.8603, 0.9864, 0.6866], ["Si", 0.3278, 0.3829, 0.8336], ["Si", 0.7451, 0.4119, 0.7557], ["O", 0.8453, 0.5747, 0.5795], ["O", 0.1426, 0.5338, 0.7757], ["Si", 0.507, 0.1188, 0.6224], ["O", 0.5224, 0.4202, 0.5148], ["Si", 0.1419, 0.9163, 0.5474], ["O", 0.4091, 0.8682, 0.6643], ["Si", 0.7098, 0.6725, 0.8789], ["O", 0.6464, 0.8535, 0.5772], ["O", 0.6402, 0.1075, 0.7619], ["O", 0.5107, 0.2027, 0.8356], ["O", 0.2843, 0.6105, 0.9597], ["O", 0.4508, 0.1978, 0.6502], ["O", 0.0388, 0.6738, 0.6631], ["O", 0.1076, 0.6218, 0.991], ["Si", 0.5637, 0.9508, 0.9095], ["O", 0.6372, 0.6425, 0.4858], ["Si", 0.5738, 0.1495, 0.5403], ["Si", 0.6189, 0.7871, 0.8037], ["Si", 0.7482, 0.6306, 0.7719], ["O", 0.0711, 0.5783, 0.8436], ["O", 0.134, 0.1347, 0.9813], ["O", 0.8862, 0.3046, 0.5439], ["Si", 0.3486, 0.5119, 0.9418], ["O", 0.5072, 0.7217, 0.5567], ["O", 0.5071, 0.1308, 0.5031], ["Si", 0.2589, 0.6616, 0.6768], ["O", 0.6467, 0.0484, 0.5477], ["Si", 0.3918, 0.2201, 0.83], ["O", 0.3135, 0.9665, 0.4735], ["O", 0.2131, 0.9796, 0.9505], ["O", 0.9475, 0.7452, 0.6021], ["O", 0.6074, 0.609, 0.9844], ["O", 0.6207, 0.097, 0.6396], ["O", 0.1656, 0.2402, 0.7329], ["O", 0.2612, 0.6215, 0.8332], ["O", 0.8311, 0.6995, 0.796], ["Si", 0.179, 0.8877, 0.6583], ["Si", 0.1419, 0.5233, 0.7294], ["Si", 0.8915, 0.7829, 0.7694], ["O", 0.8263, 0.7603, 0.5436], ["Si", 0.7275, 0.535, 0.5841], ["O", 0.1425, 0.7955, 0.5482], ["Si", 0.7051, 0.1792, 0.6548], ["O", 0.1539, 0.269, 0.6592], ["O", 0.9539, 0.5779, 0.9066], ["O", 0.8055, 0.094, 0.8811], ["Si", 0.1653, 0.5311, 0.6113], ["O", 0.0104, 0.0019, 0.9507], ["Si", 0.2694, 0.8694, 0.953], ["O", 0.4696, 0.5319, 0.9376], ["O", 0.9881, 0.2473, 0.697], ["Si", 0.6338, 0.7477, 0.6724], ["O", 0.5635, 0.9407, 0.9562], ["O", 0.2467, 0.5777, 0.6425], ["Si", 0.0352, 0.2285, 0.6536], ["O", 0.2491, 0.9787, 0.546], ["Si", 0.832, 0.8627, 0.5176], ["O", 0.0597, 0.9611, 0.5762], ["O", 0.1378, 0.7299, 0.7991], ["O", 0.8554, 0.3737, 0.7708], ["O", 0.2071, 0.4096, 0.8343], ["Si", 0.0488, 0.1968, 0.7337], ["O", 0.0604, 0.8709, 0.6467], ["O", 0.6607, 0.7351, 0.8433], ["O", 0.5174, 0.0564, 0.8929], ["O", 0.3491, 0.2922, 0.8656], ["O", 0.6643, 0.9019, 0.7941], ["O", 0.5252, 0.3783, 0.6652], ["O", 0.0747, 0.3707, 0.8915], ["O", 0.0896, 0.2809, 0.5547], ["O", 0.6806, 0.9407, 0.8952], ["O", 0.1529, 0.6228, 0.5802], ["O", 0.6695, 0.6417, 0.5798], ["O", 0.6916, 0.6381, 0.6743], ["Si", 0.6088, 0.3827, 0.63], ["O", 0.7943, 0.7445, 0.8991], ["O", 0.5056, 0.8556, 0.8886], ["O", 0.0578, 0.0733, 0.732], ["O", 0.0125, 0.1041, 0.6495], ["O", 0.4399, 0.0182, 0.6187], ["Si", 0.5977, 0.3796, 0.5467], ["O", 0.6758, 0.3564, 0.9467], ["O", 0.9801, 0.279, 0.6163], ["O", 0.3494, 0.7797, 0.5142], ["O", 0.4953, 0.7988, 0.804], ["O", 0.5738, 0.7474, 0.6316], ["Si", 0.9855, 0.773, 0.6452], ["O", 0.5142, 0.2377, 0.7216], ["O", 0.5479, 0.7635, 0.7048], ["O", 0.6834, 0.2855, 0.6332], ["O", 0.9859, 0.2222, 0.7718], ["O", 0.2501, 0.9347, 0.6246], ["Si", 0.0652, 0.8043, 0.7755], ["O", 0.7708, 0.5657, 0.8722], ["O", 0.1152, 0.9551, 0.5019], ["O", 0.4111, 0.6731, 0.8767], ["O", 0.1683, 0.0229, 0.8335], ["O", 0.6429, 0.2591, 0.5352], ["O", 0.7993, 0.5453, 0.9489], ["O", 0.8854, 0.8442, 0.4765], ["O", 0.1823, 0.7873, 0.9635], ["O", 0.9877, 0.3389, 0.9599], ["O", 0.4738, 0.7292, 0.946], ["O", 0.7431, 0.4531, 0.7106], ["O", 0.1366, 0.2243, 0.8428], ["Si", 0.1173, 0.0595, 0.9447], ["Si", 0.998, 0.558, 0.6684], ["O", 0.5125, 0.1676, 0.5797], ["O", 0.4935, 0.9895, 0.7813], ["O", 0.5099, 0.9061, 0.5253], ["O", 0.8176, 0.9721, 0.9463], ["O", 0.1348, 0.6516, 0.9113], ["O", 0.1578, 0.6471, 0.4984], ["O", 0.3259, 0.9138, 0.8074], ["Si", 0.5501, 0.6241, 0.9451], ["O", 0.3474, 0.8905, 0.988], ["O", 0.8881, 0.7929, 0.6715], ["O", 0.8595, 0.2388, 0.8297], ["Si", 0.2158, 0.3085, 0.6984], ["O", 0.8877, 0.9589, 0.5374], ["Si", 0.8997, 0.6814, 0.5668], ["O", 0.9578, 0.1301, 0.5648], ["Si", 0.8182, 0.8717, 0.6945], ["Si", 0.6281, 0.9273, 0.5408], ["Si", 0.7938, 0.9827, 0.8986], ["O", 0.3651, 0.3094, 0.7977], ["O", 0.7188, 0.5134, 0.782], ["Si", 0.9258, 0.9176, 0.9625], ["O", 0.8882, 0.9822, 0.612], ["O", 0.0113, 0.3705, 0.82], ["O", 0.8087, 0.6286, 0.7311], ["O", 0.875, 0.5501, 0.6647], ["Si", 0.1717, 0.6659, 0.955], ["O", 0.9901, 0.7444, 0.8695], ["O", 0.8735, 0.4034, 0.8993], ["Si", 0.6112, 0.0171, 0.7925], ["O", 0.9173, 0.8819, 0.0057], ["O", 0.1306, 0.891, 0.7557], ["O", 0.6877, 0.4801, 0.6242], ["Si", 0.1563, 0.3844, 0.546], ["O", 0.2009, 0.6236, 0.715], ["O", 0.1932, 0.9689, 0.6927], ["O", 0.3981, 0.4853, 0.8365], ["O", 0.639, 0.2151, 0.8926], ["O", 0.1996, 0.4316, 0.5873], ["O", 0.8773, 0.9119, 0.8776], ["O", 0.7015, 0.1957, 0.7005]]}, "structure_after_r2scan": {"lattice_angstrom": [[13.113, 0.0, 0.0], [0.0, 13.113, 0.0], [0.0, 0.0, 34.724]], "sites_fractional": [["In", 0.9942, 0.952, 0.4573], ["In", 0.2516, 0.2523, 0.4715], ["In", 0.0572, 0.5267, 0.4766], ["In", 0.2633, 0.7492, 0.4679], ["In", 0.4678, 0.9974, 0.4655], ["In", 0.787, 0.2672, 0.4973], ["In", 0.5434, 0.5124, 0.4716], ["In", 0.7171, 0.7199, 0.4555], ["Sb", 0.1275, 0.3775, 0.4237], ["Sb", 0.3805, 0.1483, 0.419], ["Sb", 0.1415, 0.8568, 0.4129], ["Sb", 0.3856, 0.6097, 0.4266], ["Sb", 0.659, 0.366, 0.4308], ["Sb", 0.8763, 0.1249, 0.4357], ["Sb", 0.6099, 0.8794, 0.4209], ["Sb", 0.89, 0.6149, 0.429], ["In", 0.9951, 0.248, 0.3801], ["In", 0.2591, 0.0112, 0.3764], ["In", 0.9923, 0.7404, 0.3756], ["In", 0.2525, 0.5005, 0.3771], ["In", 0.5189, 0.2646, 0.3778], ["In", 0.7512, 0.0059, 0.3803], ["In", 0.4923, 0.7436, 0.3765], ["In", 0.7597, 0.4994, 0.3791], ["Sb", 0.125, 0.125, 0.3304], ["Sb", 0.375, 0.375, 0.3304], ["Sb", 0.125, 0.625, 0.3304], ["Sb", 0.375, 0.875, 0.3304], ["Sb", 0.625, 0.125, 0.3304], ["Sb", 0.875, 0.375, 0.3304], ["Sb", 0.625, 0.625, 0.3304], ["Sb", 0.875, 0.875, 0.3304], ["In", 0.0, 0.0, 0.2832], ["In", 0.25, 0.25, 0.2832], ["In", 0.0, 0.5, 0.2832], ["In", 0.25, 0.75, 0.2832], ["In", 0.5, 0.0, 0.2832], ["In", 0.75, 0.25, 0.2832], ["In", 0.5, 0.5, 0.2832], ["In", 0.75, 0.75, 0.2832], ["Sb", 0.125, 0.375, 0.236], ["Sb", 0.375, 0.125, 0.236], ["Sb", 0.125, 0.875, 0.236], ["Sb", 0.375, 0.625, 0.236], ["Sb", 0.625, 0.375, 0.236], ["Sb", 0.875, 0.125, 0.236], ["Sb", 0.625, 0.875, 0.236], ["Sb", 0.875, 0.625, 0.236], ["In", 0.0, 0.25, 0.1888], ["In", 0.25, 0.0, 0.1888], ["In", 0.0, 0.75, 0.1888], ["In", 0.25, 0.5, 0.1888], ["In", 0.5, 0.25, 0.1888], ["In", 0.75, 0.0, 0.1888], ["In", 0.5, 0.75, 0.1888], ["In", 0.75, 0.5, 0.1888], ["Sb", 0.125, 0.125, 0.1416], ["Sb", 0.375, 0.375, 0.1416], ["Sb", 0.125, 0.625, 0.1416], ["Sb", 0.375, 0.875, 0.1416], ["Sb", 0.625, 0.125, 0.1416], ["Sb", 0.875, 0.375, 0.1416], ["Sb", 0.625, 0.625, 0.1416], ["Sb", 0.875, 0.875, 0.1416], ["In", 0.9858, 0.0114, 0.0939], ["In", 0.2474, 0.2523, 0.0965], ["In", 0.9868, 0.5089, 0.0946], ["In", 0.2545, 0.7482, 0.0966], ["In", 0.4964, 0.0065, 0.0943], ["In", 0.7504, 0.2477, 0.0912], ["In", 0.496, 0.5074, 0.0941], ["In", 0.76, 0.7392, 0.094], ["Sb", 0.1081, 0.3656, 0.0524], ["Sb", 0.376, 0.1443, 0.0452], ["Sb", 0.1198, 0.875, 0.0562], ["Sb", 0.3828, 0.6421, 0.0463], ["Sb", 0.6015, 0.369, 0.0468], ["Sb", 0.8568, 0.1145, 0.0399], ["Sb", 0.6269, 0.8807, 0.0488], ["Sb", 0.8461, 0.5971, 0.0425], ["In", 0.0079, 0.2301, 0.0011], ["In", 0.2327, 0.0161, 0.014], ["In", 0.9889, 0.7377, 0.019], ["In", 0.2258, 0.5147, 0.0191], ["In", 0.4394, 0.3054, 0.9937], ["In", 0.6803, 0.0117, 0.9886], ["In", 0.4795, 0.8115, 0.9974], ["In", 0.6892, 0.4598, 0.9831], ["Si", 0.3314, 0.5602, 0.8607], ["Si", 0.9568, 0.3218, 0.9121], ["O", 0.1862, 0.4145, 0.7121], ["Si", 0.9639, 0.2441, 0.5693], ["O", 0.9928, 0.6504, 0.5378], ["O", 0.3293, 0.2971, 0.6929], ["Si", 0.7676, 0.5509, 0.6917], ["O", 0.3661, 0.667, 0.6883], ["O", 0.7122, 0.8852, 0.508], ["O", 0.692, 0.4422, 0.5496], ["O", 0.4862, 0.2373, 0.9454], ["Si", 0.1475, 0.9828, 0.7333], ["O", 0.9528, 0.8398, 0.7982], ["O", 0.9321, 0.2057, 0.8987], ["O", 0.2893, 0.4952, 0.8979], ["Si", 0.8891, 0.0422, 0.6494], ["O", 0.5412, 0.3645, 0.5896], ["Si", 0.4306, 0.8055, 0.5447], ["O", 0.1224, 0.0899, 0.8989], ["O", 0.311, 0.8162, 0.9125], ["Si", 0.2586, 0.0083, 0.8043], ["Si", 0.3644, 0.9092, 0.6238], ["Si", 0.4154, 0.7565, 0.9023], ["Si", 0.5973, 0.7304, 0.5866], ["Si", 0.5652, 0.1208, 0.8644], ["O", 0.6232, 0.0485, 0.833], ["Si", 0.4474, 0.2776, 0.6818], ["O", 0.9828, 0.7257, 0.7463], ["O", 0.6007, 0.6279, 0.9048], ["Si", 0.0934, 0.3303, 0.8447], ["Si", 0.9133, 0.2874, 0.7957], ["Si", 0.9436, 0.0026, 0.5729], ["O", 0.2093, 0.7558, 0.662], ["Si", 0.6168, 0.1986, 0.7359], ["Si", 0.1401, 0.6013, 0.8108], ["Si", 0.8856, 0.7837, 0.8946], ["O", 0.3777, 0.8272, 0.7388], ["O", 0.6541, 0.3025, 0.758], ["O", 0.3946, 0.8479, 0.5859], ["O", 0.639, 0.6874, 0.7693], ["O", 0.0783, 0.453, 0.5267], ["Si", 0.4134, 0.8673, 0.7809], ["O", 0.2371, 0.0337, 0.7592], ["O", 0.8121, 0.8373, 0.7403], ["Si", 0.8294, 0.5027, 0.9053], ["Si", 0.1149, 0.6719, 0.5435], ["Si", 0.6092, 0.2336, 0.9377], ["Si", 0.0938, 0.0956, 0.8535], ["O", 0.9291, 0.8009, 0.9382], ["Si", 0.8841, 0.1479, 0.862], ["O", 0.9742, 0.0739, 0.8465], ["O", 0.248, 0.3329, 0.5209], ["Si", 0.2288, 0.0024, 0.499], ["O", 0.6967, 0.8372, 0.6781], ["O", 0.0499, 0.486, 0.6325], ["O", 0.8067, 0.1313, 0.6425], ["Si", 0.0237, 0.6203, 0.8823], ["O", 0.3284, 0.0959, 0.8228], ["O", 0.6632, 0.1479, 0.965], ["O", 0.1928, 0.1126, 0.4873], ["O", 0.3182, 0.4118, 0.9739], ["Si", 0.4173, 0.7763, 0.6987], ["O", 0.0161, 0.5084, 0.7092], ["O", 0.8524, 0.975, 0.6862], ["Si", 0.3137, 0.3672, 0.8322], ["Si", 0.7328, 0.3973, 0.7537], ["O", 0.8409, 0.5616, 0.5764], ["O", 0.1278, 0.5256, 0.7745], ["Si", 0.4941, 0.1132, 0.621], ["O", 0.5141, 0.4074, 0.5148], ["Si", 0.1419, 0.9101, 0.5494], ["O", 0.3971, 0.8559, 0.664], ["Si", 0.6956, 0.6552, 0.8773], ["O", 0.6471, 0.8426, 0.5768], ["O", 0.6243, 0.0941, 0.7612], ["O", 0.4972, 0.1897, 0.8358], ["O", 0.2712, 0.5982, 0.9587], ["O", 0.4416, 0.2012, 0.6458], ["O", 0.0262, 0.6605, 0.6598], ["O", 0.097, 0.613, 0.9916], ["Si", 0.5499, 0.9356, 0.9089], ["O", 0.6298, 0.6315, 0.4881], ["Si", 0.5716, 0.1372, 0.5394], ["Si", 0.6071, 0.771, 0.8019], ["Si", 0.7396, 0.6158, 0.7704], ["O", 0.0578, 0.5665, 0.8429], ["O", 0.1213, 0.1224, 0.978], ["O", 0.8744, 0.2987, 0.5447], ["Si", 0.3347, 0.4986, 0.9412], ["O", 0.5044, 0.712, 0.5572], ["O", 0.5137, 0.1174, 0.5002], ["Si", 0.2496, 0.6457, 0.6752], ["O", 0.6457, 0.038, 0.5485], ["Si", 0.3784, 0.2047, 0.8293], ["O", 0.3144, 0.9459, 0.4735], ["O", 0.2036, 0.9679, 0.9482], ["O", 0.9292, 0.7375, 0.6007], ["O", 0.5964, 0.5965, 0.9825], ["O", 0.607, 0.0897, 0.6387], ["O", 0.1572, 0.2295, 0.7325], ["O", 0.2485, 0.6062, 0.8323], ["O", 0.8211, 0.685, 0.795], ["Si", 0.1692, 0.8699, 0.6557], ["Si", 0.129, 0.514, 0.7283], ["Si", 0.8814, 0.7703, 0.7693], ["O", 0.823, 0.7448, 0.538], ["Si", 0.7226, 0.5243, 0.5832], ["O", 0.1395, 0.7894, 0.5555], ["Si", 0.6948, 0.1674, 0.6543], ["O", 0.1448, 0.2589, 0.659], ["O", 0.9406, 0.558, 0.9053], ["O", 0.7928, 0.0794, 0.8787], ["Si", 0.1578, 0.5145, 0.6105], ["O", 0.0009, 0.9866, 0.9456], ["Si", 0.2585, 0.857, 0.9516], ["O", 0.4556, 0.5179, 0.9373], ["O", 0.9794, 0.2367, 0.6965], ["Si", 0.6244, 0.7375, 0.6726], ["O", 0.5496, 0.9254, 0.9555], ["O", 0.2385, 0.5568, 0.6429], ["Si", 0.026, 0.2187, 0.653], ["O", 0.2479, 0.9744, 0.5452], ["Si", 0.8319, 0.8531, 0.5152], ["O", 0.06, 0.9651, 0.5759], ["O", 0.127, 0.7201, 0.7999], ["O", 0.8427, 0.3558, 0.768], ["O", 0.1934, 0.3949, 0.8318], ["Si", 0.0411, 0.1842, 0.7325], ["O", 0.0504, 0.8566, 0.6442], ["O", 0.6478, 0.7183, 0.8414], ["O", 0.5018, 0.04, 0.8917], ["O", 0.3327, 0.2765, 0.8644], ["O", 0.6509, 0.8867, 0.7927], ["O", 0.5185, 0.3741, 0.6656], ["O", 0.0605, 0.3557, 0.8885], ["O", 0.0774, 0.2679, 0.5537], ["O", 0.6672, 0.9291, 0.8949], ["O", 0.1509, 0.6089, 0.5805], ["O", 0.6685, 0.6336, 0.5811], ["O", 0.6812, 0.6274, 0.6747], ["Si", 0.6021, 0.3743, 0.6302], ["O", 0.7772, 0.7279, 0.8988], ["O", 0.4946, 0.8398, 0.8871], ["O", 0.0531, 0.0612, 0.7295], ["O", 0.0027, 0.0945, 0.649], ["O", 0.4221, 0.0159, 0.6229], ["Si", 0.5899, 0.3683, 0.5467], ["O", 0.6579, 0.344, 0.9447], ["O", 0.9703, 0.2697, 0.6161], ["O", 0.3439, 0.7697, 0.517], ["O", 0.4833, 0.7811, 0.8018], ["O", 0.5674, 0.7396, 0.6314], ["Si", 0.9724, 0.7611, 0.6434], ["O", 0.5041, 0.2237, 0.7184], ["O", 0.5366, 0.7523, 0.7044], ["O", 0.6757, 0.2768, 0.6348], ["O", 0.9756, 0.2055, 0.7703], ["O", 0.2401, 0.9193, 0.6223], ["Si", 0.0541, 0.7935, 0.776], ["O", 0.7582, 0.5497, 0.87], ["O", 0.1162, 0.9323, 0.5022], ["O", 0.3978, 0.658, 0.8755], ["O", 0.1549, 0.0091, 0.8296], ["O", 0.6372, 0.2488, 0.536], ["O", 0.7847, 0.5283, 0.9465], ["O", 0.8855, 0.8416, 0.4742], ["O", 0.1702, 0.776, 0.9618], ["O", 0.9758, 0.3263, 0.9572], ["O", 0.4623, 0.715, 0.9445], ["O", 0.7315, 0.4396, 0.7088], ["O", 0.1218, 0.2099, 0.8393], ["Si", 0.107, 0.0466, 0.9414], ["Si", 0.9867, 0.5449, 0.6661], ["O", 0.501, 0.1509, 0.5768], ["O", 0.4801, 0.9724, 0.7793], ["O", 0.5103, 0.8947, 0.5249], ["O", 0.8063, 0.964, 0.9453], ["O", 0.1192, 0.6367, 0.9114], ["O", 0.157, 0.649, 0.5], ["O", 0.3141, 0.8975, 0.8066], ["Si", 0.537, 0.6096, 0.9435], ["O", 0.3361, 0.8783, 0.9866], ["O", 0.8791, 0.7814, 0.6716], ["O", 0.8482, 0.2236, 0.8277], ["Si", 0.2065, 0.2991, 0.6981], ["O", 0.8893, 0.9436, 0.5377], ["Si", 0.8932, 0.6701, 0.5644], ["O", 0.941, 0.122, 0.5645], ["Si", 0.8095, 0.8607, 0.6945], ["Si", 0.628, 0.9171, 0.5405], ["Si", 0.7808, 0.9698, 0.8976], ["O", 0.3529, 0.2932, 0.7968], ["O", 0.709, 0.4986, 0.7804], ["Si", 0.9146, 0.9087, 0.9611], ["O", 0.8842, 0.9696, 0.6116], ["O", 0.998, 0.3575, 0.8168], ["O", 0.802, 0.6124, 0.7301], ["O", 0.8635, 0.537, 0.6626], ["Si", 0.1584, 0.6541, 0.9546], ["O", 0.9735, 0.729, 0.8704], ["O", 0.8584, 0.3852, 0.8968], ["Si", 0.5969, 0.0015, 0.7911], ["O", 0.9109, 0.8809, 0.0052], ["O", 0.1185, 0.8804, 0.756], ["O", 0.6824, 0.4702, 0.6236], ["Si", 0.151, 0.3673, 0.5458], ["O", 0.1891, 0.6134, 0.7136], ["O", 0.184, 0.947, 0.6914], ["O", 0.3841, 0.4691, 0.8359], ["O", 0.6263, 0.196, 0.8924], ["O", 0.1919, 0.4141, 0.5874], ["O", 0.862, 0.8955, 0.8773], ["O", 0.6934, 0.1778, 0.7004]]}, "definitions": "The barrier for holes is the channel's valence edge less the insulator's, and that for electrons is the insulator's conduction edge less the channel's. By our own rule, the glass's valence edge passes over one filled level for every 20 anions, which in oxides usually puts it 0.2 to 0.7 eV under the highest, and with nitrogen can put it further. Its conduction edge passes over up to as many empty levels that are spread over fewer than ten atoms.", "notes_on_the_results": {"caveats": ["The channel has next to no gap in this calculation, and any that the real one has would lower the barrier for electrons."]}, "run_times": ["r²SCAN and HSE06 on the channel's crystal in our DFT code (8 atoms): 59 s on 16 vCPUs (AMD EPYC).", "melt, quench and vibrations of the glass with PET-MAD, 6 runs (117 atoms): 2,438 to 2,602 s each on 4 vCPUs (AMD EPYC).", "r²SCAN relaxation of the glass in our DFT code, 6 runs (117 atoms): 114 to 294 s each on 16 vCPUs (AMD EPYC, Intel Xeon).", "levels of the glass in our DFT code, once with HSE06 and twice with dielectric-dependent PBE0, 6 runs (117 atoms): 205 to 374 s each on 16 vCPUs (AMD EPYC, Intel Xeon).", "melt and quench of the insulator on the channel with PET-MAD, 10 runs (301 atoms): 887 to 1,749 s each on 16 vCPUs (AMD EPYC, Intel Xeon).", "r²SCAN relaxation of the stack in our DFT code, 10 runs (301 atoms): 329 to 1,142 s each on 16 vCPUs (AMD EPYC, Intel Xeon)."]}